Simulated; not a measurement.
{"formula": "CuMg2GaS4", "space_group": "I-42m", "property": "Seebeck coefficient against doping and temperature", "of": {"carriers": "holes"}, "method": {"name": "Boltzmann equation at a constant relaxation time, on r²SCAN's bands with spin–orbit coupling", "program": "The DFT code and BoltzTraP2 26.3.1"}, "notes": ["BoltzTraP2 interpolated the bands from 107 k-points that symmetry leaves distinct, and misses further points near the edges by about 3 meV.", "Each mass is that of one parabolic band with as many holes and the same conductivity or Seebeck coefficient.", "The values without an axis are for grains of all orientations side by side.", "While one sign of carrier conducts, the coefficient depends on how the relaxation time changes with energy, and not on its length. The second set of values has scattering in proportion to the density of states, which in doped crystals missed measurements by more, nearly always falling short, and sometimes had the wrong sign.", "Doping only moves the Fermi level in the static crystal's bands, which is crude at 10²¹ per cm³. Phonon drag and polarons are left out, and whether the crystal can be so doped or so heated isn't calculated.", "The remaining notes are on the crystal's structure and ground state.", "r²SCAN puts Cu's and Ag's filled d levels too high, so such a compound's gap is typically 0.6 to 1.1 eV too narrow, and can close."], "caution": "Some of these results are doubtful; see the notes after them.", "values": {"net_doping_per_cm3": [1e+18, 1e+19, 1e+20, 1e+21], "seebeck_coefficient_microvolt_per_K": {"300 K": [738, 541, 349, 181], "600 K": [849, 651, 453, 260], "900 K": [888, 689, 491, 294]}, "seebeck_coefficient_with_scattering_by_density_of_states_microvolt_per_K": {"300 K": [577, 380, 192, 62], "600 K": [750, 552, 356, 184], "900 K": [841, 642, 446, 260]}, "seebeck_coefficient_by_axis_microvolt_per_K": {"a": {"300 K": [758, 560, 367, 195], "600 K": [863, 665, 467, 272], "900 K": [898, 699, 501, 303]}, "c": {"300 K": [691, 493, 302, 137], "600 K": [790, 592, 394, 200], "900 K": [827, 629, 430, 232]}}, "conductivity_over_relaxation_time_1e18_per_ohm_m_s": {"300 K": [0.0065, 0.065, 0.63, 5.2], "600 K": [0.0041, 0.041, 0.41, 3.9], "900 K": [0.0034, 0.034, 0.34, 3.3]}, "conductivity_over_relaxation_time_by_axis_1e18_per_ohm_m_s": {"a": {"300 K": [0.0069, 0.069, 0.67, 6.0], "600 K": [0.005, 0.05, 0.5, 4.8], "900 K": [0.0044, 0.044, 0.44, 4.3]}, "c": {"300 K": [0.0057, 0.056, 0.53, 3.7], "600 K": [0.0024, 0.024, 0.23, 2.0], "900 K": [0.0015, 0.015, 0.15, 1.3]}}, "fermi_level_below_the_valence_band_top_eV": {"300 K": [-0.14, -0.08, -0.02, 0.05], "600 K": [-0.37, -0.25, -0.14, -0.01], "900 K": [-0.62, -0.44, -0.26, -0.08]}, "conductivity_mass_in_electron_masses": {"300 K": [4.3, 4.4, 4.5, 5.4], "600 K": [6.8, 6.8, 6.8, 7.2], "900 K": [8.2, 8.2, 8.2, 8.5]}, "seebeck_mass_in_electron_masses": {"300 K": [6.7, 6.7, 7.0, 8.1], "600 K": [7.8, 7.9, 7.9, 7.9], "900 K": [7.0, 7.0, 7.0, 7.0]}, "highest_power_factor_over_relaxation_time_1e10_W_per_m_K2_s": {"300 K": 17, "600 K": 26, "900 K": 29}, "doping_at_that_power_factor_per_cm3": {"300 K": 1e+21, "600 K": 1e+21, "900 K": 1e+21}, "seebeck_coefficient_at_that_power_factor_microvolt_per_K": {"300 K": 181, "600 K": 260, "900 K": 294}, "gap_of_these_bands_eV": 2.04}, "structure": {"cell": {"a": 5.494, "c": 10.919}, "sites": [["Cu", "2a", 0, 0, 0], ["Mg", "4d", 0, 0.5, 0.25], ["Ga", "2b", 0, 0, 0.5], ["S", "8i", 0.2464, 0.2464, 0.384]], "relaxed_in": "r²SCAN", "starting_structure": "a calculated one, made by putting other elements into a structure from the Materials Project or the Crystallography Open Database and relaxing it with the learned potential PET-OMat"}, "ground_state": {"method": "r²SCAN", "program": "dft", "energy_above_hull_meV_per_atom": 38, "magnetic_order": "none"}, "notes_on_the_results": {"notes": ["The bands have a gap of 2.04 eV, against a gap of 2.06 eV without spin–orbit coupling.", "Within 0.3 eV of their top, the valence bands have maxima at Γ (one valley), at Γ (one valley, 0.09 eV lower), at Γ (one valley, 0.12 eV lower), at the zone-boundary point k = (0.5, 0.5, 0) (2 valleys, with one spin, 0.14 eV lower) and further off at other points. Here k is in the reciprocal axes of the conventional cell. Valleys with a barrier of under 15 meV between them count as one. Where the coupling parts the spins, a valley that is named for a point may lie beside it.", "The highest power factor is sought among the dopings of 10¹⁷ to 10²¹ per cm³ that give the coefficient the carriers' own sign, and leave the Fermi level within 0.5 eV of the gap. At 300, 600 and 900 K it is still rising at one of those limits."], "on_the_method": {"known_error": "In our only tests with gaps over 1 eV in r²SCAN, on three oxides and TiCoSb, whose gaps reach 2.2 eV, it fell short of all 14 measured coefficients, typically by a third."}}, "run_times": {"this_property": ["r²SCAN+SOC single point with band energies, 3 runs (8 atoms, 75 k-points): from 13 s (bands at 32 k-points) to 18 s (bands at 73 k-points) on 16 vCPUs (AMD EPYC), summing to 45 s.", "BoltzTraP2, band interpolation and Boltzmann transport (8 atoms, 16 bands, 107 irreducible k-points): 10 s on 4 vCPUs (AMD EPYC).", "BoltzTraP2, band interpolation and search for valleys (8 atoms, 16 bands, 107 irreducible k-points): 4 s on 4 vCPUs (AMD EPYC).", "Together these used 13 vCPU-minutes."]}}